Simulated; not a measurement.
{"formula": "CsSnI3", "space_group": "Pm-3m", "property": "band gap", "method": {"name": "HSE06, without phonons or spin–orbit coupling, but for the values that name the coupling", "program": "dft", "known_error": "In our tests on 31 oxides and halides of Zn, Cd, Ga, In, Ge, Sn or Sb, HSE06's gap was nearly always narrower than the measured one, by 0.55 eV on average."}, "notes": ["The change that spin–orbit coupling makes to the gap is from HSE06 made self-consistent with it.", "If this is a halide perovskite, its gap with the coupling is far too narrow: in our tests by 0.5 eV with germanium, and in static cubic cells by 1.1 to 2.1 with tin and 1.5 with lead.", "The remaining notes are on the crystal's structure and ground state.", "A real form can lie above another if it is made at high pressure or temperature. DFT can also misrank two forms, as r²SCAN puts rutile above anatase, and hcp Co above bcc.", "The ground state's two gaps alone don't show whether spin–orbit coupling has inverted the bands."], "caution": "Some of these results are doubtful; see the notes after them.", "values": {"band_gap_eV": 0.49, "gap_type": "direct", "valence_top_at": "R", "conduction_bottom_at": "R", "least_direct_gap_eV": 0.49, "band_gap_with_spin_orbit_eV": 0.06, "least_direct_gap_with_spin_orbit_eV": 0.06}, "structure": {"cell": {"a": 6.154}, "sites": [["Cs", "1a", 0, 0, 0], ["Sn", "1b", 0.5, 0.5, 0.5], ["I", "3c", 0, 0.5, 0.5]], "relaxed_in": "r²SCAN+rVV10", "starting_structure": "a measured one from the Crystallography Open Database"}, "ground_state": {"method": "r²SCAN+rVV10", "program": "dft", "energy_above_hull_meV_per_atom": 27, "band_gap_eV": 0.28, "band_gap_with_spin_orbit_eV": 0.1, "magnetic_order": "none"}, "notes_on_the_results": {"notes": ["In so narrow a gap the coupling may have inverted the bands, which this calculation doesn't check.", "The remaining notes are on the crystal's structure and ground state.", "The crystal lies 27 meV per atom above another structure of this formula, a measured one (COD 4117956) in space group Pnma."]}, "run_times": {"this_property": ["HSE06 single point with band energies, 2 runs (5 atoms, 54 k-points): 11 s (bands at 1 k-point) and 14 s (bands at 2 k-points) on 16 vCPUs (AMD EPYC).", "HSE06+SOC single point (5 atoms, 54 k-points): 60 s on 16 vCPUs (AMD EPYC).", "HSE06+SOC single point with band energies, 3 runs (5 atoms, 54 k-points, bands at 2 k-points): 79 s to 1.9 min each on 16 vCPUs (AMD EPYC), summing to 4.6 min.", "Together these used 97 vCPU-minutes."]}}